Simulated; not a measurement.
{"material": "amorphous W₇₆Si₂₄", "nominal_atomic_percent": {"Si": 24.0, "W": 76.0}, "how_its_cells_were_made": "The learned potential PET-MAD-S 1.6 cooled 6 melts of about 100 atoms (starting temperature 3000 to 3500 K) at 33 to 39 K/ps, with its pressure corrected to DFT's, to 45% of their starting temperature, and then to 300 K in a few ps. VASP, in r²SCAN at one k-point, without spin, then relaxed each glass's atoms and volume at 0 K. So fast a quench leaves more disorder than a real glass has, and the composition may really crystallise or unmix.", "cell": "Number 4 of 6. One cell's values scatter about the glass's.", "atoms_in_the_cell": {"Si": 24, "W": 76}, "structure": {"method": "A learned potential's quench, relaxed in r²SCAN by VASP.", "cubic_cell_side_angstrom": 11.539, "positions_angstrom": {"Si": [[9.99, 8.03, 4.32], [10.52, 3.65, 0.79], [2.5, 5.04, 0.16], [2.38, 4.68, 2.68], [2.39, 0.92, 11.09], [5.23, 9.9, 3.0], [5.41, 4.1, 1.95], [11.54, 2.26, 4.84], [0.3, 9.64, 3.16], [3.7, 8.57, 10.37], [8.7, 7.13, 9.25], [6.85, 2.06, 5.7], [10.84, 2.54, 8.69], [9.31, 3.37, 2.93], [4.11, 1.95, 8.42], [8.4, 11.36, 2.59], [5.43, 5.65, 5.06], [9.7, 4.9, 5.58], [10.19, 10.05, 6.83], [6.31, 11.28, 8.54], [0.34, 6.2, 5.44], [8.02, 9.77, 0.53], [5.03, 0.68, 10.73], [6.92, 7.48, 7.17]], "W": [[11.35, 8.62, 8.47], [5.22, 4.33, 9.1], [5.99, 9.75, 10.4], [10.06, 8.32, 1.83], [10.05, 5.17, 8.44], [9.09, 3.03, 10.28], [0.36, 3.84, 6.74], [8.2, 9.4, 8.47], [0.07, 4.42, 3.63], [9.85, 5.84, 11.22], [3.2, 6.19, 9.65], [9.47, 5.91, 2.74], [0.66, 8.82, 5.64], [9.79, 7.3, 6.85], [7.5, 5.02, 10.04], [8.06, 0.19, 10.36], [2.55, 1.82, 6.18], [10.43, 10.91, 0.87], [7.98, 9.21, 5.74], [4.0, 1.74, 1.46], [0.39, 5.78, 1.18], [9.86, 10.59, 4.37], [1.56, 1.59, 8.79], [7.31, 5.03, 7.23], [4.5, 3.25, 4.07], [5.45, 8.35, 1.08], [10.84, 1.03, 6.7], [2.55, 8.62, 8.12], [0.65, 4.27, 9.99], [1.55, 0.06, 1.77], [10.99, 1.46, 2.55], [8.22, 0.17, 6.9], [6.91, 2.26, 8.52], [3.48, 3.13, 10.64], [2.72, 4.07, 8.0], [2.95, 7.49, 5.53], [7.94, 6.69, 4.96], [4.44, 6.35, 7.31], [2.62, 4.83, 5.29], [6.22, 11.43, 1.27], [1.4, 3.0, 1.06], [7.41, 4.09, 4.36], [6.29, 2.69, 11.4], [6.61, 6.35, 2.71], [7.84, 4.41, 1.19], [2.87, 9.22, 3.22], [4.05, 6.37, 3.06], [10.43, 11.34, 9.12], [3.91, 0.35, 3.65], [5.05, 3.6, 6.57], [6.63, 11.21, 4.57], [7.73, 7.26, 0.34], [3.59, 10.93, 9.08], [2.95, 7.32, 0.94], [10.0, 8.86, 10.71], [0.95, 8.93, 0.89], [11.29, 1.45, 11.06], [8.64, 1.67, 1.0], [2.11, 2.32, 3.52], [1.2, 11.48, 4.58], [5.45, 8.21, 4.83], [1.13, 10.34, 10.27], [1.28, 6.34, 7.72], [1.17, 10.85, 7.39], [7.62, 8.88, 2.93], [1.23, 7.08, 3.3], [5.98, 7.22, 9.51], [5.07, 0.64, 6.55], [6.64, 2.0, 2.86], [3.31, 10.31, 5.81], [0.7, 7.21, 10.45], [3.63, 10.41, 0.69], [5.25, 9.33, 7.23], [8.97, 1.53, 4.49], [5.17, 5.69, 0.09], [8.94, 2.93, 7.06]]}}, "density": {"method": "The volume that VASP's r²SCAN gave after the learned potential's quench.", "known_error": "Against 31 measured amorphous metals it was 3% high on average, and its root-mean-square error in a change was 9%.", "g_per_cm3": 15.8}, "resistivity": {"method": "Calculated by the Kubo–Greenwood formula, in r²SCAN without spin, by our plane-wave PAW DFT code, at 500 eV on a shifted 3×3×3 mesh. The formula's delta function is broadened to a half-width of 0.1 eV at 1/e of its height. The conductivity is averaged over the axes. The structure is VASP's relaxed one, with no thermal motion, so the temperature enters only by the Fermi function. Spin–orbit coupling, localisation beyond the cell, and a real sample's impurities, voids and surfaces are left out.", "known_error": "It narrowly missed our bar on 93 measured amorphous metals with under 40% of Mn, Fe and Co. It was about 10% low on average, and the root-mean-square error of the logarithm was 26% (32% among films), against 53% for one constant. By a split made afterwards, the 71 that are based on transition metals give 21% against 28%, with 83% of clearly different pairs in the right order, where our bar is 85%. All ten that measure over 300 µΩ cm came out at 0.4 to 0.7 of that. Only one of the 93 held nitrogen, and none was a boride or phosphide of an early transition metal.", "at_300_k_microohm_cm": 158.0, "at_other_broadenings_microohm_cm": {"0.05 eV": 158.0, "0.2 eV": 161.0, "0.4 eV": 156.0}, "notes_on_the_results": {"cautions": ["Among the checked alloys that were calculated at 100 to 200 µΩ cm, one constant did as well as this method (22%), so a small difference from another such alloy may not be real."]}}, "density_of_states": {"method": "Our sums over the same levels, in r²SCAN without spin, by our plane-wave PAW DFT code, each broadened by exp(−x²/s²) with s = 0.15 eV, and counting both spins.", "known_error": "It wasn't checked against measurements. A measured Sommerfeld coefficient is larger than the bare one, by the electrons' coupling to vibrations and spins.", "at_the_fermi_level_per_ev_and_atom": 0.56}, "run_times": ["r²SCAN ground state and Kubo–Greenwood sums in our DFT code (100 atoms): 213 s on 16 vCPUs (AMD EPYC)."]}